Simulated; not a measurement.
{"formula": "Cr3Ru", "space_group": "P4/mmm", "property": "magnetocrystalline anisotropy and orbital moments", "method": {"name": "r²SCAN with spin–orbit coupling, in the projected form, by second variation, summed by tetrahedra", "program": "dft", "known_error": "On 20 ferromagnetic metals in our tests, given their measured structures and orders, it had the measured easy direction for 16 and the anisotropy constant within a factor of two for 10, but another order can reverse its sign. r²SCAN has no unique form for spins that can tilt. On 60 random magnets with small cells, in the DFT code but with smearing, older PAW data and coarser k-meshes, the spin–orbit part in its multicollinear form, which we trust less, differed from the projected form's by a median of 21%, and had the other sign for 6. In the projected form, second variation came within 10% of self-consistent runs for 56 of the 58 of those that had both."}, "notes": ["The anisotropy is for 0 K, and includes the dipolar energy. We haven't tested the orbital moments against measurements.", "The remaining notes are on the crystal's structure and ground state.", "r²SCAN puts the magnetic metals Cr, Fe and Co too low in energy beside many of their compounds, so one that has been made can seem unstable, most of all where that element is among its competing phases.", "r²SCAN can give a metal moments that are too large, or that the real one lacks, and can choose the wrong order."], "values": {"anisotropy_constant_MJ_per_m3": -2.13, "anisotropy_energy_meV_per_magnetic_atom": -0.23, "easy_plane_at_right_angles_to": "c", "direction_is_clear_of_the_k_point_error": true, "field_that_turns_it_out_of_the_plane_T": 12, "spin_magnetisation_T": 0.44, "orbital_moments_μB": {"spins along c": {"Cr1": -0.011, "Cr2": 0.004, "Ru": 0.067}, "spins along a": {"Cr1": -0.006, "Cr2": 0.005, "Ru": 0.084}}}, "structure": {"cell": {"a": 2.927, "c": 6.054}, "sites": [["Cr", "1a", 0, 0, 0], ["Cr", "2h", 0.5, 0.5, 0.2391], ["Ru", "1b", 0, 0, 0.5]], "relaxed_in": "r²SCAN", "starting_structure": "a calculated one from the Alexandria database"}, "ground_state": {"method": "r²SCAN", "program": "dft", "energy_above_hull_meV_per_atom": 122, "magnetic_order": "ferrimagnetic"}, "notes_on_the_results": {"notes": ["In the calculated order, spins are opposed in all of the Cr1–Cr2 pairs at 2.53 Å and in none of the Cr2–Cr2 pairs at 2.90 Å. An element's sites are numbered as they come in the structure. The real crystal's pattern can be another.", "Spin–orbit coupling is added to the collinear state by second variation. In r²SCAN the spin moments within atomic spheres are Cr1 −2.32, Cr2 2.27, Ru −0.32 μB. The magnetic atoms are taken to be those of Cr1 and Cr2.", "The spins lie in the plane at right angles to c. Along c they cost 0.230 meV per magnetic atom more, so K = −2.13 MJ/m³, to within about 0.19 from the k-points and how they are summed.", "In meV per magnetic atom, the energy along a less that along c is made of −0.175 from spin–orbit coupling in second variation with smearing, −0.041 from removing the smearing and −0.014 from the dipolar fields between the atoms (without a sample's shape). Half the change in each element's spin–orbit energy is Cr +0.007, Ru −0.166. That splits what two elements cause together equally between them, and would add up to the first part if second order were exact.", "Orbital moments are means over a site's atoms, projected on orthogonalised (Löwdin) atomic orbitals, in second variation, and positive where parallel to the atom's spin.", "As a magnet it has no easy axis, and so no magnetic hardness.", "The dipolar part is summed over the spin density of the run without spin–orbit coupling. It leaves out each atom's field on itself, taking an atom to be all the points that lie nearest to it.", "In its projected form, r²SCAN sees the spin density only along the direction that is being tested, so a tilt of the spins away from that direction has no exchange field.", "The finest k-mesh has 27,378 points. The directions' energies are summed on it by tetrahedra, which have no smearing but converge more slowly with the k-mesh. The density, the spin and orbital moments and the elements' shares have a Gaussian smearing of 0.1 eV. The PAW data and the cutoff, of 528 eV, are the defaults of the DFT code."]}, "run_times": {"this_property": ["r²SCAN single point (4 atoms, 1,014 k-points, spin-polarised): 9 s on 4 vCPUs (Intel Xeon).", "NumPy and SciPy, dipolar sum over the spin density: 1 s on 4 vCPUs (Intel Xeon).", "r²SCAN single point with force-theorem magnetic anisotropy, continued from the converged state, 2 runs (4 atoms, 1,014 k-points, spin-polarised): 62 s (8,112-point k-mesh for the non-self-consistent bands) and 2.6 min (27,378-point k-mesh for the non-self-consistent bands) on 4 vCPUs (Intel Xeon).", "Together these used 15 vCPU-minutes."]}}